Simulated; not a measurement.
{"formula": "Sc10Ga3Sb3", "space_group": "P-62m", "property": "relaxed structure and formation energy", "method": {"name": "r²SCAN", "program": "dft", "known_error": "On alloys and other crystals with few anions or none in our tests, it missed measured formation enthalpies by 0.05 eV per atom and volumes by 1.5% on average. Its competing phases and elements may have used any of our builds. Put on one zero, their energies agreed within 0.13 meV per atom in nine of ten, but about one magnetic run in fifty ended in another state."}, "notes": ["A learned potential took the relaxation's first steps, and DFT finished it. No distortion of lower symmetry was looked for, except any that an order of spins or orbitals brings, so the crystal may be unstable against one.", "The values with spin–orbit coupling rest on a further run, with no atom moved and the spins started along c. All the others leave it out.", "The hull is built from a list of measured and predicted phases of these elements, in the same method. Most of those were relaxed by a learned potential and then loosely by DFT, which in a few left the potential's cell as it was.", "In our tests the cohesive energies of 22 transition metals missed by 0.4 eV per atom on average, and a compound carries its elements' errors in proportion.", "The states at the Fermi level are averaged over about 0.1 eV.", "A label such as Sc1 counts that element's sites, in the structure's order.", "The formation energy is relative to hcp Sc (ferromagnetic in r²SCAN, unlike the real metal; the moments lower that metal by about 40 meV per Sc atom), α-Ga and rhombohedral Sb.", "Our list of phases has no other structure of this formula, so none was compared."], "caution": "Some of these results are doubtful; see the notes after them.", "values": {"formation_energy_eV_per_atom": -0.806, "energy_above_hull_meV_per_atom": 0, "cohesive_energy_eV_per_atom": 4.33, "band_gap_eV": 0.0, "states_at_fermi_level_per_eV_per_atom": 0.56, "unenhanced_sommerfeld_coefficient_mJ_per_K2_per_mol_of_atoms": 1.32, "density_g_per_cm3": 4.85, "volume_Å3_per_atom": 21.9, "magnetic_order": "ferromagnetic", "kind_of_order_is_decided_in_this_method": false, "net_moment_μB_per_formula_unit": 0.76, "formation_energy_with_spin_orbit_eV_per_atom": -0.806, "band_gap_with_spin_orbit_eV": 0.0, "dimensions_of_bonding": 3, "is_polar": false, "nearest_neighbours_Å": {"Sc–Ga": 2.8, "Sc–Sb": 2.84, "Sc–Sc": 2.86}, "neighbours": {"Sc1": "3 Ga (2 at 2.80 and 1 at 3.03 Å), 2 Sb at 3.27 Å and 10 Sc (2 at 3.40, 4 at 3.50 and 4 at 3.58 Å)", "Sc2": "3 Sb (2 at 2.84 and 1 at 3.00 Å), 2 Ga at 3.26 Å and 10 Sc (2 at 3.36, 4 at 3.57 and 4 at 3.58 Å)", "Sc3": "8 Sc at 2.86 to 3.57 Å, 3 Ga at 2.91 Å and 3 Sb at 2.97 Å", "Ga": "9 Sc at 2.80 to 3.26 Å and 2 Sb at 3.47 Å", "Sb": "9 Sc at 2.84 to 3.27 Å and 2 Ga at 3.47 Å"}, "lowest_mixture_of_other_formulas": [{"formula": "Sc5GaSb2", "space_group": "I4/mcm", "share_of_atoms": 0.5, "formation_energy_eV_per_atom": -0.865, "structure_is_by_analogy": true}, {"formula": "Sc3Ga2", "space_group": "I4/mcm", "share_of_atoms": 0.312, "formation_energy_eV_per_atom": -0.643, "structure_is_from": "the Materials Project"}, {"formula": "Sc2Sb", "space_group": "P4/nmm", "share_of_atoms": 0.188, "formation_energy_eV_per_atom": -0.899, "structure_is_from": "the Materials Project"}], "energy_above_that_mixture_meV_per_atom": -4}, "structure": {"cell": {"a": 8.205, "c": 6.008}, "sites": [["Sc", "3f", 0.2393, 0, 0], ["Sc", "3g", 0.7636, 0, 0.5], ["Sc", "4h", "1/3", "2/3", 0.238], ["Ga", "3f", 0.6086, 0, 0], ["Sb", "3g", 0.3977, 0, 0.5]], "relaxed_in": "r²SCAN", "before_relaxation": {"source": "a calculated one, made by putting other elements into a structure from the Materials Project or the Crystallography Open Database and relaxing it with the learned potential PET-OMat", "space_group": "P-62m", "cell": {"a": 8.244, "c": 6.013}, "sites": [["Sc", "3f", 0.2389, 0, 0], ["Sc", "3g", 0.764, 0, 0.5], ["Sc", "4h", "1/3", "2/3", 0.2393], ["Ga", "3f", 0.6081, 0, 0], ["Sb", "3g", 0.3977, 0, 0.5]]}}, "notes_on_the_results": {"notes": ["The relaxed crystal is itself among the listed phases, one from Alexandria.", "The magnetic order is undecided, since the lowest states are too close to rank with confidence. DFT often gives a metal weak moments that the real one lacks, so this one's may not be real.", "Its states at the Fermi level have no value with spin–orbit coupling, since the ground state and the further runs with it and without it don't all have the same net moment, which may or may not be the coupling's doing."]}, "run_times": {"relaxation_and_ground_state": ["The learned potential PET-MAD, first guess at the structure, which DFT may not use (16 atoms): 17 s on 4 vCPUs (Intel Xeon).", "r²SCAN single point, 6 runs (16 atoms): from 23 s (175 k-points, light settings) to 48 s (288 k-points) on 4 vCPUs (AMD EPYC), summing to 3.4 min.", "r²SCAN single point, 10 runs (spin-polarised): from 16 s (16 atoms, 175 k-points, light settings) to 4.8 min (32 atoms, 100 k-points, light settings) on 16 vCPUs (AMD EPYC), summing to 14 min.", "r²SCAN relaxation (16 atoms, 150 k-points, 5 steps): 15 s on 16 vCPUs (AMD EPYC).", "r²SCAN single point with band energies (16 atoms, 288 k-points, bands at 78 k-points, spin-polarised): 84 s on 16 vCPUs (AMD EPYC).", "r²SCAN single point with density of states (16 atoms, 80 k-points, 640-point k-mesh for the density of states, spin-polarised): 34 s on 16 vCPUs (AMD EPYC).", "r²SCAN+SOC single point with density of states (16 atoms, 80 k-points, 640-point k-mesh for the density of states): 92 s on 16 vCPUs (AMD EPYC).", "Together these used 5.0 vCPU-hours."]}}